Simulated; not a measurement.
{"formula": "C17H17N3Zn", "space_group": "C2/c", "property": "spin–orbit splittings at the band edges", "method": {"name": "r²SCAN with spin–orbit coupling", "program": "dft", "known_error": "In our tests on 11 semiconductors with no atom heavier than tellurium, r²SCAN's split-off energies were typically 5% under the measured ones (in Carrier and Wei, arXiv:cond-mat/0403409), while its gaps are usually too narrow, and its spin splittings have had only one test against measurement (Sakano et al., arXiv:1205.3005)."}, "notes": ["The bands, and so the gap, were made self-consistent with spin–orbit coupling, with no atom moved.", "The crystal has an inversion, which with time reversal keeps every level twofold, so no band's spins are split.", "Coordinates of k are in the reciprocal axes of the conventional cell."], "caution": "The crystal's structure or ground state is in some doubt; see the notes after the results.", "values": {"r²SCAN_gap_without_the_coupling_eV": 1.85, "r²SCAN_gap_with_the_coupling_eV": 1.85, "valence_top_at": "Γ", "conduction_bottom_at": "zone-boundary point k = (1, 0, 0)", "valence_spin_splitting_meV": 0, "valence_spin_splitting_coefficient_α_eV_Å": 0, "conduction_spin_splitting_meV": 0, "conduction_spin_splitting_coefficient_α_eV_Å": 0}, "structure": {"cell": {"a": 17.254, "b": 8.924, "c": 11.658, "beta": 128.33}, "sites": [["N", "4e", 0, 0.0274, 0.25], ["N", "8f", 0.0928, 0.192, 0.1812], ["H", "4e", 0, 0.5951, 0.25], ["H", "8f", 0.0878, 0.2642, 0.6782], ["H", "8f", 0.0962, 0.3841, 0.5162], ["H", "8f", 0.1352, 0.4749, 0.4267], ["H", "8f", 0.1298, 0.4019, 0.157], ["H", "8f", 0.1514, 0.1379, 0.6123], ["H", "8f", 0.1806, 0.295, 0.4992], ["H", "8f", 0.2277, 0.3094, 0.0812], ["H", "8f", 0.2375, 0.0297, 0.0576], ["Zn", "4e", 0, 0.2741, 0.25], ["C", "4e", 0, 0.7166, 0.25], ["C", "8f", 0.0479, 0.0485, 0.7116], ["C", "8f", 0.0494, 0.2048, 0.7104], ["C", "8f", 0.0991, 0.0435, 0.1717], ["C", "8f", 0.1142, 0.3653, 0.4419], ["C", "8f", 0.1379, 0.2825, 0.1489], ["C", "8f", 0.1499, 0.0183, 0.6256], ["C", "8f", 0.1922, 0.2303, 0.1059], ["C", "8f", 0.1976, 0.0767, 0.0934]], "relaxed_in": "r²SCAN+rVV10", "starting_structure": "a measured one from the Crystallography Open Database"}, "ground_state": {"method": "r²SCAN+rVV10", "program": "dft", "energy_above_hull_meV_per_atom": 199, "magnetic_order": "none"}, "notes_on_the_results": {"notes": ["Without the coupling, neither edge is a threefold level that lies clear of the other bands, so no split-off energy is given.", "The remaining notes are on the crystal's structure and ground state.", "Its volume ends 5% smaller than in the measured structure from which it began. The calculation leaves out thermal and zero-point expansion.", "In our tests on crystals of molecules, so narrow a gap in r²SCAN+rVV10 was typically 25 to 40% narrower than HSE06's, which may itself be too narrow."]}, "run_times": {"this_property": ["r²SCAN single point, 2 runs (76 atoms): 8 s (16 k-points) and 11 s (60 k-points) on 16 vCPUs (AMD EPYC).", "r²SCAN single point with band energies, 3 runs (76 atoms, 16 k-points): from 15 s (bands at 30 k-points) to 41 s (bands at 58 k-points) on 16 vCPUs, summing to 80 s.", "r²SCAN+SOC single point with band energies (76 atoms, 16 k-points, with a search for the band edges over many further k-points): 33 s on 16 vCPUs (AMD EPYC).", "Together these used 35 vCPU-minutes."]}}